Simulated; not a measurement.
{"formula": "TeS", "space_group": "P2_12_12_1", "property": "orbital make-up of the electronic states", "method": {"name": "r²SCAN+rVV10, with Löwdin's projections of the states", "program": "our DFT code", "known_error": "In our tests on 61 crystals, our DFT code and VASP agreed within 0.05 eV on a centre and 1 point on a share nine times in ten, but another choice of orbitals often changes a share by 10 to 60% of itself, and typically moves a centre by 0.1 eV, or by 0.3 for an early metal's d and 0.7 for a metal's p."}, "notes": ["Our DFT code projects the states on free atoms' orbitals, made orthogonal by Löwdin's method, and our own script averages over energy, so counts and shares are approximate.", "A shell's centre is the mean energy of the middle 80% of its filled states, over all its element's atoms, and its marks are the means around their 10% and 90% points. Its count includes its share of the bonds, so a formally empty shell has one too.", "Energies are from the valence-band top, and states are counted down to −17 eV. A shell may have gaps between its marks, so its centre is a mean and needn't be a level. Weight in a distant band can pull a mark far out, and the centre too.", "The shares of the highest filled and the lowest empty state are means over any states that are degenerate with them. Those within 0.3 eV can differ, since a flatter band nearby can outweigh that state.", "The rest of the states lies in shells that aren't named, such as most elements' outer s, or in no orbital, as between the atoms.", "These states are calculated without spin–orbit coupling, which would split Te 5p.", "The remaining notes are on the crystal's structure and ground state.", "Without spin–orbit coupling, a narrow gap in r²SCAN+rVV10 of a compound of Sb, Te, Hg or Tl can be too wide as well as too narrow."], "values": {"filled_shells": {"Te 5s": {"electrons_per_atom": 1.9, "centre_eV": -11.19, "lower_mark_eV": -15.0, "upper_mark_eV": -5.8}, "Te 5p": {"electrons_per_atom": 3.7, "centre_eV": -3.18, "lower_mark_eV": -8.3, "upper_mark_eV": -0.6}, "S 3p": {"electrons_per_atom": 4.4, "centre_eV": -3.32, "lower_mark_eV": -7.0, "upper_mark_eV": -1.2}}, "shares_within_0.3_eV_of_the_valence_band_top_percent": {"Te 5p": 60, "S 3p": 34, "Te 5s": 2, "the rest": 3}, "shares_within_0.3_eV_of_the_conduction_band_bottom_percent": {"Te 5p": 56, "S 3p": 28, "Te 5s": 2, "the rest": 14}, "shares_of_the_highest_filled_state_percent": {"Te 5p": 61, "S 3p": 33, "Te 5s": 2, "the rest": 4}, "shares_of_the_lowest_empty_state_percent": {"Te 5p": 59, "S 3p": 26, "Te 5s": 1, "the rest": 14}}, "structure": {"cell": {"a": 6.625, "b": 7.472, "c": 10.434}, "sites": [["Te", "4a", 0.2208, 0.0375, 0.3925], ["Te", "4a", 0.2554, 0.3637, 0.6928], ["S", "4a", 0.0764, 0.5583, 0.552], ["S", "4a", 0.1279, 0.0796, 0.6133]], "relaxed_in": "r²SCAN+rVV10", "starting_structure": "a calculated one from the Alexandria database"}, "ground_state": {"method": "r²SCAN+rVV10", "program": "our DFT code", "energy_above_hull_meV_per_atom": 95, "magnetic_order": "none"}, "notes_on_the_results": {"notes": ["The remaining notes are on the crystal's structure and ground state.", "Another structure of this formula, one built by analogy with a form of TeSe, in space group P1, lies 56 meV per atom below the crystal."]}, "run_times": {"this_property": ["Our DFT code, r²SCAN+rVV10 single point with density of states (16 atoms, 48 k-points, 432-point k-mesh for the density of states): 80 s on 16 vCPUs (AMD EPYC)."]}}